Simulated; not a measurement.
{"series": "Adatoms on W(110) with In in a quarter of its top layer", "what_changes": "the adatom", "about": "These values are gathered from the members' own records, and the series may have further members that aren't given here. A pair of members is compared in the methods that have both. The methods disagree on it if two put it in opposite orders, each by more than any stated margin, and it's otherwise too close to tell if one is within that margin. Signs are counted likewise. A percentage is null where the mean size is within the margin. Agreement between methods doesn't show that they're right.", "quantities": [{"quantity": "barrier for hopping, in the easiest direction, in eV", "methods_and_checks": ["Plane-wave PAW in the DFT code. Sites and paths were searched on a learned potential that was corrected to each member's first method, and were converged in every semilocal one, while any hybrid's values are single points. A barrier for hopping is the highest saddle on the lowest route that was found from the adatom's lowest site to a copy of it, less that site's energy. On flat faces, mostly of metals, r²SCAN+rVV10's barriers have a median error of 26% against 87 measurements, which misses our mark of 20%. No strained, capped, alloyed or partly covered metal was among them."], "members": [{"member": "Cu", "r²SCAN+rVV10": 0.811, "PBEsol": 0.832, "RPBE": 0.687}, {"member": "Mo", "r²SCAN+rVV10": 2.006, "PBEsol": 2.253, "RPBE": 2.052}, {"member": "Ru", "r²SCAN+rVV10": 1.839, "PBEsol": 1.842, "RPBE": 1.7}, {"member": "W", "note": "Its own record lists a doubt, and the adatom is only metastable on the surface. A rearranged structure has an adsorption energy of -8.36 eV in r²SCAN+rVV10.", "r²SCAN+rVV10": 2.668, "PBEsol": 2.661, "RPBE": 2.546}], "agreement": {"margin": 0.02, "all methods": {"on_each_member's_sign": {"agree": 4, "disagree": 0}, "on_each_pair's_order": {"agree": 6, "disagree": 0}}, "PBEsol against r²SCAN+rVV10": {"on_each_member's_sign": {"agree": 4, "disagree": 0}, "on_each_pair's_order": {"agree": 6, "disagree": 0}, "mean_difference": 0.066, "mean_absolute_difference_as_percent_of_the_mean_size": 3.8, "mean_absolute_difference_in_changes_between_members_as_percent_of_their_mean_size": 13.6}, "RPBE against r²SCAN+rVV10": {"on_each_member's_sign": {"agree": 4, "disagree": 0}, "on_each_pair's_order": {"agree": 6, "disagree": 0}, "mean_difference": -0.0848, "mean_absolute_difference_as_percent_of_the_mean_size": 5.9, "mean_absolute_difference_in_changes_between_members_as_percent_of_their_mean_size": 9.7}}}, {"quantity": "adsorption energy, in eV", "methods_and_checks": ["Plane-wave PAW in the DFT code. Sites and paths were searched on a learned potential that was corrected to each member's first method, and were converged in every semilocal one, while any hybrid's values are single points. An adsorption energy is from the clean slab and the free atom, and is negative where the atom binds. Against 26 measured adsorption energies of metal atoms, nearly all on metals, r²SCAN+rVV10's median error is 26% (0.53 eV; always guessing the measured median gives 15%), and it binds too strongly in 21. That misses our mark of 10%."], "members": [{"member": "Cu", "r²SCAN+rVV10": -3.798, "PBEsol": -3.825, "RPBE": -2.966}, {"member": "Mo", "r²SCAN+rVV10": -4.793, "PBEsol": -5.863, "RPBE": -4.664}, {"member": "Ru", "r²SCAN+rVV10": -6.066, "PBEsol": -7.068, "RPBE": -5.654}, {"member": "W", "note": "Its own record lists a doubt, and the adatom is only metastable on the surface. A rearranged structure has an adsorption energy of -8.36 eV in r²SCAN+rVV10.", "r²SCAN+rVV10": -6.405, "PBEsol": -7.247, "RPBE": -6.003}], "agreement": {"margin": 0.02, "all methods": {"on_each_member's_sign": {"agree": 4, "disagree": 0}, "on_each_pair's_order": {"agree": 6, "disagree": 0}}, "PBEsol against r²SCAN+rVV10": {"on_each_member's_sign": {"agree": 4, "disagree": 0}, "on_each_pair's_order": {"agree": 6, "disagree": 0}, "mean_difference": -0.735, "mean_absolute_difference_as_percent_of_the_mean_size": 14.0, "mean_absolute_difference_in_changes_between_members_as_percent_of_their_mean_size": 36.2}, "RPBE against r²SCAN+rVV10": {"on_each_member's_sign": {"agree": 4, "disagree": 0}, "on_each_pair's_order": {"agree": 6, "disagree": 0}, "mean_difference": 0.444, "mean_absolute_difference_as_percent_of_the_mean_size": 8.4, "mean_absolute_difference_in_changes_between_members_as_percent_of_their_mean_size": 23.3}}}, {"quantity": "barrier for exchange with a surface atom, in eV", "methods_and_checks": ["Plane-wave PAW in the DFT code. Sites and paths were searched on a learned potential that was corrected to each member's first method, and were converged in every semilocal one, while any hybrid's values are single points. In an exchange the adatom takes a surface atom's place, and that atom becomes the adatom. On flat faces, mostly of metals, r²SCAN+rVV10's barriers have a median error of 26% against 87 measurements, which misses our mark of 20%. No strained, capped, alloyed or partly covered metal was among them."], "members": [{"member": "Mo", "r²SCAN+rVV10": 2.489, "PBEsol": 2.458, "RPBE": 2.208}, {"member": "Ru", "r²SCAN+rVV10": 2.08, "PBEsol": 2.093, "RPBE": 1.87}, {"member": "W", "note": "Its own record lists a doubt, and the adatom is only metastable on the surface. A rearranged structure has an adsorption energy of -8.36 eV in r²SCAN+rVV10.", "r²SCAN+rVV10": 2.592, "PBEsol": 2.575, "RPBE": 2.301}], "agreement": {"margin": 0.02, "all methods": {"on_each_member's_sign": {"agree": 3, "disagree": 0}, "on_each_pair's_order": {"agree": 3, "disagree": 0}}, "PBEsol against r²SCAN+rVV10": {"on_each_member's_sign": {"agree": 3, "disagree": 0}, "on_each_pair's_order": {"agree": 3, "disagree": 0}, "mean_difference": -0.0117, "mean_absolute_difference_as_percent_of_the_mean_size": 0.9, "mean_absolute_difference_in_changes_between_members_as_percent_of_their_mean_size": 8.6}, "RPBE against r²SCAN+rVV10": {"on_each_member's_sign": {"agree": 3, "disagree": 0}, "on_each_pair's_order": {"agree": 3, "disagree": 0}, "mean_difference": -0.261, "mean_absolute_difference_as_percent_of_the_mean_size": 10.9, "mean_absolute_difference_in_changes_between_members_as_percent_of_their_mean_size": 15.8}}}]}